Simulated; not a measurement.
{"subject": "A step of wet etching: the Si–N bond of Si(OH)₃–NHCH₃, attacked in water by HF₂⁻, with 3 further water molecules", "context": "The cluster is a free molecule that stands for one site of SiCN, with no lattice to hold it. The etchant is met in buffered and dilute HF. Clusters and etchants are crossed systematically, so this needn't be a workable etch, and one step's rate isn't a film's etch rate.", "cluster_smiles": "C[NH:2][Si:1](O)(O)O", "etchant_smiles": "[F-:3].F", "numbered_atoms": "1 is the centre, 2 leaves it, and 3 or an atom like it attacks. Protons on N, O, S and halogens are free to move, so the names are of the starting forms.", "total_charge": -1, "method": {"search": "A learned potential (OrbMol-v2), with a correction for the solvent that we fitted to DFT, searched at random for the complexes, intermediates and saddles, with protons passing directly or by way of the other molecules. It kept only paths on which the named etchant breaks the named bond, though a water may bind the centre too, and which leave the cluster's other bonds whole. So an attack by another of the molecules, on another bond or on a capping group may be faster. Most of that search ran on a quicker network that we taught to copy the potential, which then refined the lowest. All structures are closed shells, so no path by way of radicals, or of the solid's own electrons and holes, was searched.", "structures_and_vibrations": "B3LYP-D4 in PySCF, in a C-PCM continuum of water with SMD's radii (but at least 2 Å for metals), then converged the lowest candidates, followed each saddle downhill to both its ends by relaxations in short steps, and gave the vibrations, by differences of its forces. Its basis is def2-SVP on H to F, and def2-TZVP on heavier atoms without the main groups' f functions, with diffuse functions on N, chalcogens and halogens. Every structure, vibration and energy here is from DFT or beyond. ", "energies": "Final energies are single points by PySCF, in the def2-TZVPD basis with density fitting, in SMD's continuum of water at 25 °C, with SMD18's radii for Br and I and at least 2 Å for each metal. Elements past Kr have def2's scalar-relativistic core potentials, and there is no other relativity, no spin–orbit coupling and no counterpoise correction. The second continuum is C-PCM, with 1.2 times the van der Waals radii (1.32 Å for H, and at least 2.4 Å for metals) and no surface tensions. The values in a vacuum are on the same structures. There most ions with two or more negative charges don't bind their last electrons, which only the basis holds in. CCSD(T) is a composite estimate of its basis limit in a vacuum, with ωB97M-V's solvation energy added: Hartree–Fock in quadruple zeta, MP2's correlation extrapolated from triple and quadruple zeta (both by PySCF), and Psi4's DLPNO-CCSD(T) less its local MP2 in triple zeta, with its normal cut-offs, but for a tight one on pairs and looser ones on triples. The bases are jun-cc-pV(n+d)Z for H, B to F and Al to Cl, cc-pwCVnZ for the d block, and aug-cc-pwCVnZ less its highest diffuse shell for the heavier p block, with core potentials from Cu on. The d block's outer cores and the heavier p block's d shells are correlated, and other cores are frozen. On 14 small reactions of ours, the local approximation was 0.014 eV (0.6% of their mean size) from canonical CCSD(T) on average, and at most 0.04 eV (3%), and bound every complex a little too weakly.", "charges_and_bond_orders": "Charges, Wiberg's bond orders (both in intrinsic atomic orbitals) and frontier levels are ωB97M-V's in SMD. Atoms are numbered by their lines in that point's own structure, and angles are in degrees.", "free_energies": "A free energy adds to each method's energy the zero-point and thermal terms of a rigid rotor and harmonic oscillator, with Grimme's free-rotor entropy for soft modes, at 1 mol/L. Each state is the lowest arrangement that was found for it, with no symmetry number or entropy of conformers, so values are for one bond. Changes of conformer and of hydrogen bonds, the moves of protons away from an intermediate's centre or within the reactants' and products' complexes, and a metal's uptake of water are all taken to be fast.", "barriers_and_rates": "The barrier is the largest rise in free energy along the path, from the separate reactants, their complex, or any intermediate that is reached before that rise's top. B3LYP-D4, with estimated thermal terms, judges which minima off the path are so reached. But where such a minimum seemed deep enough to raise the barrier, and its way in lay within about 30 kJ/mol of that top, ωB97M-V at 25 °C settles it for all methods. Every method's barrier is along the path that is lowest by ωB97M-V, which needn't be its own lowest. Rates are Eyring's, with no tunnelling or recrossing. The continuum is that of pure water at 25 °C at every temperature, which is a rough stand-in for a hot or concentrated bath, and its own entropy is counted in the energy. Bringing molecules together costs a gas's entropy here, so a barrier from the separate reactants probably grows too fast with temperature, by roughly 15 kJ/mol in 100 K, and these rates give no reliable activation energy."}, "known_errors": "These calculations missed their check against measurements, in every method. On 31 measured rates of molecules in water, ωB97M-V's barriers are 13 kJ/mol (17%) off on average, which is over a hundredfold in rate. It orders 49 of 53 clearly different pairs of molecules' rates rightly, but its differences are about as far off as the measured ones are large. Against 19 etch rates of Si, Ge and their compounds, each taken as one site's barrier, it's 27 kJ/mol (30%) off, and orders only 16 of 21 clear pairs rightly, so it doesn't predict selectivities. Its 22 activation energies are 30 kJ/mol (51%) too low on average. No molecule tested an oxidation, fluoride's attack on Si, or any bond of Si or Ge but Si–O, and nothing tested HfO₂, ZrO₂, a low-k film or any III–V compound but AlN. For Si–N bonds, ωB97M-V's barriers are 38 kJ/mol (40%) too low on average against six etch rates of silicon nitride, and they wrongly make it faster than silica in dilute HF. In our own tests, three new searches in place of the one, with an earlier and less thorough way of following them up, moved 102 barriers by 4 kJ/mol (6%) on average, 13 of them by over 10, and by at most 26. Converging and vibrating the structures again in a triple-zeta basis on every atom moved 21 smaller cases' barriers by 1.2 kJ/mol (1.4%) on average, and by at most 4. The forces leave out the grid's response. Adding it, on a finer grid, moved 34 structures' free energies by 0.3 kJ/mol on average (0.4% of a typical barrier), and by at most 3.", "separate_reactants": {"about": "The zero of every level is the cluster alone at 1 mol/L, and the etchant together with its waters at 1 mol/L, each in the continuum. The etchant's waters are arranged as in a further search, for forms with fewer hydrogen bonds, whose softer vibrations lower the free energy. ", "cluster": {"centre": "Si3", "centre's_charge": 1.91, "centre's_neighbours": [{"atoms": "Si3–N2", "group": "NH(C), which leaves", "length_ang": 1.69, "bond_order": 0.82, "charge": -0.9, "hydrogen_bonds_accepted": 0}, {"atoms": "Si3–O4", "group": "OH", "length_ang": 1.644, "bond_order": 0.73, "charge": -0.92, "hydrogen_bonds_accepted": 0, "angle_from_the_leaving_atom": 107}, {"atoms": "Si3–O5", "group": "OH", "length_ang": 1.65, "bond_order": 0.72, "charge": -0.92, "hydrogen_bonds_accepted": 0, "angle_from_the_leaving_atom": 118}, {"atoms": "Si3–O6", "group": "OH", "length_ang": 1.647, "bond_order": 0.74, "charge": -0.92, "hydrogen_bonds_accepted": 0, "angle_from_the_leaving_atom": 109}], "highest_filled_eV": -9.259, "lowest_empty_eV": 0.706}, "etchant_with_its_waters": {"molecules": "HF₂⁻ + 3 H₂O", "highest_filled_eV": -11.33, "imaginary_modes_counted_as_real_per_cm": ["52i"]}}, "mechanism": "associative: the centre takes a new group, and the bond breaks afterwards", "lowest_path_found": [{"point": "the reactants' complex", "molecules": "SiCH₈NO₃⁺ + 2 F⁻ + 3 H₂O", "free_energy_at_25_C_kJ_per_mol": {"ωB97M-V": 9.5, "PBE0-D3(BJ)": -1.5, "r²SCAN-D4": -9.6, "LC-ωPBE-D3(BJ)": 8.2, "CCSD(T)": 15.7, "ωB97M-V in C-PCM": 4.2}, "energy_without_thermal_terms_by_ωB97M-V_kJ_per_mol": -76.0, "centre": "Si3", "centre's_charge": 1.91, "centre's_neighbours": [{"atoms": "Si3–N2", "group": "NH₂(C), which leaves", "length_ang": 1.836, "bond_order": 0.52, "charge": -0.68, "hydrogen_bonds_accepted": 0}, {"atoms": "Si3–O4", "group": "OH", "length_ang": 1.6, "bond_order": 0.86, "charge": -0.97, "hydrogen_bonds_accepted": 0, "angle_from_the_leaving_atom": 107}, {"atoms": "Si3–O5", "group": "OH", "length_ang": 1.621, "bond_order": 0.8, "charge": -0.94, "hydrogen_bonds_accepted": 0, "angle_from_the_leaving_atom": 106}, {"atoms": "Si3–O6", "group": "OH", "length_ang": 1.619, "bond_order": 0.8, "charge": -0.95, "hydrogen_bonds_accepted": 0, "angle_from_the_leaving_atom": 104}]}, {"point": "saddle 1", "what": "Between the two ends of its descents, Si3–F8 forms.", "unstable_mode_per_cm": "133i", "that_mode_mostly_changes": ["Si3–F8"], "free_energy_at_25_C_kJ_per_mol": {"ωB97M-V": 31.6, "PBE0-D3(BJ)": 31.5, "r²SCAN-D4": 15.6, "LC-ωPBE-D3(BJ)": 36.7, "CCSD(T)": 42.2, "ωB97M-V in C-PCM": 32.8}, "energy_without_thermal_terms_by_ωB97M-V_kJ_per_mol": -63.9, "centre": "Si3", "centre's_charge": 1.89, "centre's_neighbours": [{"atoms": "Si3–N2", "group": "NH₂(C), which leaves", "length_ang": 1.871, "bond_order": 0.49, "charge": -0.64, "hydrogen_bonds_accepted": 0}, {"atoms": "Si3–O4", "group": "OH", "length_ang": 1.639, "bond_order": 0.76, "charge": -0.92, "hydrogen_bonds_accepted": 0, "angle_from_the_leaving_atom": 95}, {"atoms": "Si3–O5", "group": "OH", "length_ang": 1.621, "bond_order": 0.8, "charge": -0.93, "hydrogen_bonds_accepted": 0, "angle_from_the_leaving_atom": 97}, {"atoms": "Si3–O6", "group": "OH", "length_ang": 1.607, "bond_order": 0.83, "charge": -0.95, "hydrogen_bonds_accepted": 0, "angle_from_the_leaving_atom": 100}, {"atoms": "Si3–F8", "group": "F", "length_ang": 2.451, "bond_order": 0.15, "charge": -0.7, "hydrogen_bonds_accepted": 2, "angle_from_the_leaving_atom": 168}]}, {"point": "intermediate 1", "what": "an adduct", "molecules": "SiCH₈NO₃F + F⁻ + 3 H₂O", "free_energy_at_25_C_kJ_per_mol": {"ωB97M-V": -26.0, "PBE0-D3(BJ)": -21.0, "r²SCAN-D4": -35.9, "LC-ωPBE-D3(BJ)": -19.4, "CCSD(T)": -21.9, "ωB97M-V in C-PCM": -26.1}, "energy_without_thermal_terms_by_ωB97M-V_kJ_per_mol": -124.2, "centre": "Si3", "centre's_charge": 1.89, "centre's_neighbours": [{"atoms": "Si3–N2", "group": "NH₂(C), which leaves", "length_ang": 1.981, "bond_order": 0.4, "charge": -0.62, "hydrogen_bonds_accepted": 0}, {"atoms": "Si3–O4", "group": "OH", "length_ang": 1.674, "bond_order": 0.7, "charge": -0.92, "hydrogen_bonds_accepted": 0, "angle_from_the_leaving_atom": 86}, {"atoms": "Si3–O5", "group": "OH", "length_ang": 1.666, "bond_order": 0.7, "charge": -0.92, "hydrogen_bonds_accepted": 1, "angle_from_the_leaving_atom": 87}, {"atoms": "Si3–O6", "group": "OH", "length_ang": 1.66, "bond_order": 0.72, "charge": -0.95, "hydrogen_bonds_accepted": 0, "angle_from_the_leaving_atom": 86}, {"atoms": "Si3–F8", "group": "F", "length_ang": 1.714, "bond_order": 0.51, "charge": -0.65, "hydrogen_bonds_accepted": 0, "angle_from_the_leaving_atom": 178}]}, {"point": "saddle 2", "what": "Between the two ends of its descents, Si3–N2 breaks.", "unstable_mode_per_cm": "45i", "that_mode_mostly_changes": ["N2–Si3"], "free_energy_at_25_C_kJ_per_mol": {"ωB97M-V": -14.2, "PBE0-D3(BJ)": -9.6, "r²SCAN-D4": -24.8, "LC-ωPBE-D3(BJ)": -3.1, "CCSD(T)": -10.3, "ωB97M-V in C-PCM": -15.3}, "energy_without_thermal_terms_by_ωB97M-V_kJ_per_mol": -103.1, "centre": "Si3", "centre's_charge": 1.95, "centre's_neighbours": [{"atoms": "Si3–N2", "group": "NH₂(C), which leaves", "length_ang": 2.581, "bond_order": 0.16, "charge": -0.66, "hydrogen_bonds_accepted": 0}, {"atoms": "Si3–O4", "group": "OH", "length_ang": 1.633, "bond_order": 0.75, "charge": -0.93, "hydrogen_bonds_accepted": 1, "angle_from_the_leaving_atom": 81}, {"atoms": "Si3–O5", "group": "OH", "length_ang": 1.647, "bond_order": 0.74, "charge": -0.91, "hydrogen_bonds_accepted": 0, "angle_from_the_leaving_atom": 80}, {"atoms": "Si3–O6", "group": "OH", "length_ang": 1.631, "bond_order": 0.77, "charge": -0.94, "hydrogen_bonds_accepted": 0, "angle_from_the_leaving_atom": 83}, {"atoms": "Si3–F8", "group": "F", "length_ang": 1.645, "bond_order": 0.56, "charge": -0.62, "hydrogen_bonds_accepted": 0, "angle_from_the_leaving_atom": 175}]}, {"point": "the products' complex", "molecules": "SiH₂O₃F⁻ + CH₆N⁺ + F⁻ + 3 H₂O", "free_energy_at_25_C_kJ_per_mol": {"ωB97M-V": -42.8, "PBE0-D3(BJ)": -50.9, "r²SCAN-D4": -63.9, "LC-ωPBE-D3(BJ)": -38.1, "CCSD(T)": -41.2, "ωB97M-V in C-PCM": -42.8}, "energy_without_thermal_terms_by_ωB97M-V_kJ_per_mol": -137.9, "centre": "Si3", "centre's_charge": 1.92, "centre's_neighbours": [{"atoms": "Si3–N2", "group": "NH₃(C), which leaves", "length_ang": 3.649, "bond_order": 0, "charge": -0.49, "hydrogen_bonds_accepted": 0}, {"atoms": "Si3–O4", "group": "O", "length_ang": 1.582, "bond_order": 0.97, "charge": -1.11, "hydrogen_bonds_accepted": 2}, {"atoms": "Si3–O5", "group": "OH", "length_ang": 1.646, "bond_order": 0.73, "charge": -0.96, "hydrogen_bonds_accepted": 0}, {"atoms": "Si3–O6", "group": "OH", "length_ang": 1.646, "bond_order": 0.73, "charge": -0.96, "hydrogen_bonds_accepted": 0}, {"atoms": "Si3–F7", "group": "F", "length_ang": 1.632, "bond_order": 0.58, "charge": -0.61, "hydrogen_bonds_accepted": 0}]}], "barrier": {"at_25_C_kJ_per_mol": {"ωB97M-V": 31.6, "PBE0-D3(BJ)": 33.0, "r²SCAN-D4": 25.1, "LC-ωPBE-D3(BJ)": 36.7, "CCSD(T)": 42.2, "ωB97M-V in C-PCM": 32.8}, "range_over_the_methods_kJ_per_mol": 17.1, "that_range_as_percent_of_ωB97M-V's_barrier": 54, "by_ωB97M-V_it_runs": "from the separate reactants to saddle 1", "its_parts_by_ωB97M-V_kJ_per_mol": {"energy_in_a_vacuum": -14.2, "the_continuum": -49.7, "zero_point_energy": 27.9, "thermal_enthalpy": -11.0, "minus_T_times_entropy": 78.7}, "the_same_rise_by_the_structures'_B3LYP-D4_kJ_per_mol": 27.2}, "rates": [{"celsius": 25, "barrier_by_ωB97M-V_kJ_per_mol": 31.6, "log10_of_the_rate_per_second_with_1_mol_per_L_of_etchant": {"ωB97M-V": 7.3, "PBE0-D3(BJ)": 7.0, "r²SCAN-D4": 8.4, "LC-ωPBE-D3(BJ)": 6.4, "CCSD(T)": 5.4, "ωB97M-V in C-PCM": 7.0}, "log10_of_the_dilute_rate_constant_from_the_separate_reactants_by_ωB97M-V_L_per_mol_s": 7.3}, {"celsius": 80, "barrier_by_ωB97M-V_kJ_per_mol": 45.4, "log10_of_the_rate_per_second_with_1_mol_per_L_of_etchant": {"ωB97M-V": 6.2, "PBE0-D3(BJ)": 6.2, "r²SCAN-D4": 8.5, "LC-ωPBE-D3(BJ)": 5.4, "CCSD(T)": 4.6, "ωB97M-V in C-PCM": 6.0}}], "net_reaction": {"about": "That bond's reaction with the neutral reagent, between separate molecules in the continuum with no explicit water, each at 1 mol/L but for water, which is pure. Against eight measured equilibria, ωB97M-V's net reactions are 28 kJ/mol (109%) too favourable for the four in which HF replaces a borate's OH, and 6 (47%) off on average for the rest. Against the NBS tables (Wagman et al., J. Phys. Chem. Ref. Data 11, Suppl. 2, 1982), ωB97M-V in SMD hydrates a lone HF 14 kJ/mol (43%) too weakly, and a water 4 kJ/mol (16%) too strongly, which by itself makes the side with HF too high.", "smiles": "CN[Si](O)(O)O + F >> CN + O[Si](O)(O)F", "free_energy_at_25_C_kJ_per_mol": {"ωB97M-V": -85.4, "PBE0-D3(BJ)": -81.9, "r²SCAN-D4": -90.6, "LC-ωPBE-D3(BJ)": -80.7, "CCSD(T)": -86.3, "ωB97M-V in C-PCM": -82.7}, "energy_without_thermal_terms_by_ωB97M-V_kJ_per_mol": -81.5}, "starts_in_the_search": 9940, "series": ["Si(OH)₃ bound to N, in which what changes is the group that leaves", "Si(OH)₃–NHCH₃ with each etchant"], "structures_ang": {"the separate cluster": ["C -0.299 1.884 -0.171", "N -0.556 0.583 0.443", "Si 0.152 -0.886 -0.002", "O -0.042 -1.040 -1.627", "O 1.776 -1.067 0.225", "O -0.544 -2.091 0.879", "H 0.009 1.751 -1.219", "H 0.500 2.450 0.342", "H -1.209 2.506 -0.171", "H -0.964 0.646 1.374", "H 0.567 -1.616 -2.111", "H 2.122 -0.992 1.127", "H -1.512 -2.130 0.911"], "the reactants' complex": ["C 1.788 -0.816 -1.097", "N 0.472 -0.646 -0.421", "Si 0.454 0.316 1.143", "O 1.268 -0.530 2.230", "O 1.234 1.704 0.838", "O -1.119 0.490 1.483", "F 0.715 -2.859 2.647", "F -2.342 2.018 -0.107", "O -0.307 3.619 -0.197", "O -1.434 0.652 -2.132", "O -0.404 -3.245 0.367", "H 2.490 -1.309 -0.412", "H 2.183 0.167 -1.380", "H 1.657 -1.434 -1.994", "H 0.079 -1.595 -0.214", "H 1.034 -1.533 2.431", "H 0.721 2.460 0.429", "H -1.671 1.097 0.883", "H -1.152 3.086 -0.215", "H -0.101 3.808 -1.125", "H -0.012 -3.167 1.287", "H -2.111 0.030 -2.436", "H -1.873 1.187 -1.415", "H -0.204 -0.214 -1.093", "H -1.362 -3.287 0.499"], "saddle 1": ["C -1.481 2.880 -0.686", "N -1.869 2.047 0.488", "Si -0.939 0.441 0.728", "O -1.699 0.058 2.129", "O -1.407 -0.272 -0.651", "O 0.565 0.997 0.841", "F 2.567 0.111 -0.326", "F -0.086 -1.770 1.353", "O 2.541 -1.776 1.590", "O -0.238 -2.638 -1.075", "O 2.036 -1.566 -2.217", "H -2.095 3.789 -0.707", "H -1.641 2.301 -1.603", "H -0.421 3.146 -0.598", "H -2.875 1.840 0.431", "H -1.371 -0.811 2.431", "H -1.029 -1.161 -0.903", "H 1.368 0.610 0.338", "H 1.551 -1.826 1.583", "H 2.709 -1.095 0.899", "H 2.278 -0.910 -1.500", "H 0.601 -2.345 -1.507", "H -0.085 -2.493 -0.103", "H -1.773 2.612 1.341", "H 2.792 -2.168 -2.276"], "intermediate 1": ["C -1.990 2.627 -0.141", "N -0.701 2.135 0.396", "Si -0.534 0.239 0.943", "O -1.721 0.582 2.071", "O -0.930 -0.170 -0.622", "O 1.051 0.591 1.291", "F 2.181 -2.109 -1.375", "F -0.422 -1.393 1.457", "O 2.823 -1.481 1.032", "O -0.328 -2.703 -1.491", "O 1.382 0.244 -2.301", "H -1.918 3.694 -0.396", "H -2.774 2.486 0.612", "H -2.247 2.056 -1.040", "H -0.436 2.708 1.203", "H -1.965 -0.178 2.619", "H -0.829 -1.128 -0.847", "H 1.660 -0.187 1.318", "H 2.643 -2.252 1.589", "H 2.582 -1.767 0.099", "H 0.533 0.294 -1.819", "H 0.660 -2.544 -1.435", "H -0.506 -3.430 -0.876", "H 0.034 2.307 -0.297", "H 1.753 -0.621 -1.990"], "saddle 2": ["C 0.971 0.630 -2.042", "N 0.068 0.354 -0.920", "Si 0.463 1.595 1.308", "O -0.586 0.462 1.839", "O -0.126 2.836 0.400", "O 2.008 1.124 1.076", "F -0.121 -1.942 1.163", "F 0.641 2.499 2.671", "O 2.373 -1.519 0.585", "O -3.119 0.229 0.541", "O -2.243 -2.325 -0.297", "H 0.754 0.026 -2.941", "H 2.008 0.431 -1.736", "H 0.903 1.694 -2.321", "H 0.125 -0.628 -0.648", "H -0.416 -0.501 1.583", "H -0.344 2.624 -0.517", "H 2.180 0.187 0.797", "H 2.508 -1.742 -0.348", "H 1.434 -1.793 0.786", "H -1.960 -2.304 -1.223", "H -2.304 0.456 1.033", "H -2.911 -0.662 0.181", "H -0.904 0.499 -1.202", "H -1.402 -2.231 0.232"], "the products' complex": ["C -2.266 1.470 -0.248", "N -1.734 0.103 -0.060", "Si 1.545 0.622 1.455", "O 0.161 -0.020 1.872", "O 1.428 2.008 0.574", "O 2.589 -0.419 0.722", "F 2.383 1.129 2.761", "F -0.251 -0.646 -2.142", "O 1.247 -2.264 -0.741", "O -0.172 -2.625 1.635", "O 1.002 1.597 -2.062", "H -2.963 1.484 -1.096", "H -2.785 1.792 0.664", "H -1.428 2.149 -0.450", "H -2.484 -0.566 0.139", "H -1.035 0.065 0.743", "H 1.275 1.888 -0.401", "H 0.674 -2.530 0.014", "H 0.670 -1.681 -1.306", "H 2.162 -1.122 0.161", "H 0.538 0.710 -2.136", "H -1.128 -2.761 1.557", "H -0.058 -1.636 1.783", "H -1.218 -0.231 -0.919", "H 1.849 1.482 -2.518"]}, "run_times": ["search by a learned potential (OrbMol-v2) plus a model of solvation (25 atoms): 575 s on 32 vCPUs (AMD EPYC).", "convergence of saddles, with the descents to their ends, by B3LYP-D4 in C-PCM water, in PySCF, 2 runs (25 atoms): 511 to 714 s each on 8 vCPUs (AMD EPYC, Intel Xeon).", "relaxation of the lowest candidates by B3LYP-D4 in C-PCM water, in PySCF, 3 runs (25 atoms): 311 to 449 s each on 8 vCPUs (AMD EPYC, Intel Xeon).", "vibrations by B3LYP-D4 in C-PCM water, in PySCF, 5 runs (25 atoms): 603 to 777 s each on 16 vCPUs (AMD EPYC, Intel Xeon).", "search by a learned potential (OrbMol-v2) plus a model of solvation, 2 runs (12 to 13 atoms): 145 to 333 s each on 16 vCPUs (AMD EPYC).", "relaxation of the lowest candidates by B3LYP-D4 in C-PCM water, in PySCF, 5 runs (2 to 13 atoms): 12 to 163 s each on 4 vCPUs (AMD EPYC).", "vibrations by B3LYP-D4 in C-PCM water, in PySCF, 5 runs (2 to 13 atoms): 7 to 278 s each on 4 vCPUs (AMD EPYC).", "search by a learned potential (OrbMol-v2) plus a model of solvation, 3 runs (2 to 8 atoms): 11 to 142 s each on 4 vCPUs (AMD EPYC).", "def2-TZVPD single points in PySCF, in four functionals in SMD water, and in ωB97M-V also in C-PCM and a vacuum, 10 runs (2 to 25 atoms): 11 to 890 s each on 4 vCPUs (AMD EPYC, Intel Xeon)."]}